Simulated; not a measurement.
{"material": "amorphous SiO₂/largely crystalline HfO₂ with an oxide layer of 75% Ta and 25% Ca", "family": "dipole layers between amorphous silica and largely crystalline hafnia", "design": {"dopant": "Ca", "codopant": "Ta", "share": 75}, "added_cations_1e14_per_cm2": {"Ca": 1.81, "Ta": 5.44}, "method": "Learned potentials made this structure. NEP89 quenched the two films, and PET-MAD relaxed them, and then, with every mass set to 25 u, melted the middle of the stack at 5000 K, held it at 3200 K for 4.5 ps, cooled it to 1400 K in 9 ps and then to 100 K, and relaxed it. r²SCAN at 500 eV (PAW, Γ point, dipole correction) then relaxed it for up to 12 steps, towards 0.12 eV/Å. Atoms tagged 0 stayed where the potentials put them, and those tagged 2 moved as one body. The undoped stacks' and crystalline oxides' values were calculated beforehand in the DFT code, with the same PAW files. A threshold shift is the vacuum step of a blank, which is the same stack with a layer of HfO₂, less this stack's.", "check_against_measurements": "This method missed its check: for six elements, differences between mean shifts were 0.32 V off, where 0.25 was allowed and predicting no change gives 0.44. That supports a large change's direction, and not its size. The other quantities are unchecked. No measured shift was compared for Ca.", "limits": "There is no silicon channel, gate metal or fixed charge, and the layer was put at the interface by hand. The potentials have no explicit long-range electrostatics. PET-MAD's energies favour large dipoles more than r²SCAN's do, so it probably exaggerates differences between layers. The slab's free faces can set its gap. The melt's height is fixed by an assumed volume for each oxide, which the added thickness mostly repeats.", "note": "This is one small glass. Its step scatters from glass to glass by 0.6 to 1.2 V, depending on the layer, so only the mean of many is a prediction. A state's shares are as the DFT code divides it among the atoms, and another division would give other shares.", "zero_of_the_shifts": "The blank only adds HfO₂ to HfO₂, which should shift nothing, yet its vacuum step lies 0.26 ± 0.05 V from that of the stack with no layer, for an unknown cause. So the zero of these shifts is unsure by about that much, and those from the blank were mostly more negative than the measured ones.", "threshold_shift_of_all_cells_V": {"mean": -0.268, "standard_error": 0.07, "cells": 128, "mean_from_the_stack_with_no_layer": -0.003}, "r2SCAN": {"vacuum_step_hafnia_less_silica_eV": -1.329, "slab_gap_eV": 3.63, "highest_filled_state_shares": {"Si": 0.03, "O": 0.94, "Hf": 0.01, "Ta": 0.0, "Ca": 0.01}, "lowest_empty_state_shares": {"Si": 0.0, "O": 0.35, "Hf": 0.08, "Ta": 0.57, "Ca": 0.0}, "threshold_shift_V": -0.044, "largest_force_left_eV_per_angstrom": 0.102, "dopants": {"Ca": {"effective_coordination_number": 3.95, "oxygen_bond_angstrom": 2.339, "share_of_its_oxygens_on_Si": 0.57, "share_of_its_oxygens_on_Hf": 0.0}, "Ta": {"effective_coordination_number": 5.62, "oxygen_bond_angstrom": 1.975, "share_of_its_oxygens_on_Si": 0.21, "share_of_its_oxygens_on_Hf": 0.64}}, "Si_O_Si_bridges": 43, "oxygens_on_one_Si": 10, "O_O_bonds": 0}, "structure_from_the_learned_potentials": {"cell_angstrom": [10.5, 10.5, 29.0], "elements": "Si Si Si O Si O Si O O O O Si Si Si Si O O Si O Si Si O O Si O Si O O Si O O Si O Si O Si Si O Si Si Si O O O O O O O O Si O O O O Si O O O O O O O O O O O O O O O O O O Hf Hf O O O O O O O O O Hf O O O O O O O O Hf O O O Hf O Hf O O Hf O Hf Hf Hf O O O Hf O O Hf Hf O O Hf O O Hf Hf O O O Hf Hf O O Hf Hf O Hf O O O O Hf Hf O O Hf O O O O Ta O O O O O O O O O Ca O Ta O Ta Ca O O Ta O Ta O Ta", "tags": "1011110001110111010111011010011010000100011100000101010010010000010101112111121121112221222121112212112211222222221122221121211112112121121212211111111111111111111111111", "positions_angstrom": [[3.662, 8.084, 12.681], [4.583, 10.281, 6.082], [4.478, 6.13, 10.503], [0.916, 10.182, 10.442], [9.288, 8.798, 12.169], [8.355, 3.704, 10.051], [7.96, 3.932, 8.468], [3.571, 0.845, 5.324], [2.392, 4.998, 7.586], [0.822, 10.148, 14.62], [5.716, 6.798, 9.656], [9.076, 4.255, 13.966], [2.43, 1.911, 5.841], [2.436, 10.338, 10.996], [4.249, 3.102, 10.362], [3.218, 0.575, 9.815], [4.439, 0.126, 7.685], [1.371, 3.303, 11.27], [9.932, 1.533, 7.34], [9.29, 4.757, 10.882], [10.176, 0.646, 10.847], [4.888, 4.56, 10.606], [4.771, 2.489, 8.863], [0.966, 8.6, 14.303], [3.155, 6.316, 9.638], [3.667, 1.329, 8.487], [4.165, 6.684, 11.992], [2.744, 3.464, 5.413], [8.448, 7.494, 6.639], [10.467, 8.148, 13.058], [2.387, 0.783, 12.289], [3.612, 7.319, 6.369], [3.161, 8.965, 11.401], [7.721, 10.218, 5.901], [0.664, 5.128, 5.72], [2.115, 6.365, 8.418], [6.062, 6.389, 8.108], [0.265, 2.092, 11.235], [2.249, 4.91, 5.961], [8.604, 1.15, 8.194], [9.87, 1.815, 5.737], [2.604, 3.203, 10.196], [9.477, 8.417, 10.588], [8.906, 6.094, 10.062], [9.361, 3.34, 5.399], [0.924, 1.578, 5.272], [7.606, 2.42, 8.009], [9.434, 7.773, 7.917], [8.337, 8.736, 5.599], [9.784, 7.303, 9.433], [4.711, 6.505, 7.248], [4.629, 2.244, 11.715], [7.852, 10.403, 7.513], [9.426, 10.466, 12.15], [9.651, 4.77, 6.143], [9.295, 4.494, 7.716], [0.76, 6.712, 9.216], [6.132, 10.405, 5.555], [3.072, 6.178, 5.313], [8.83, 4.742, 12.423], [4.128, 8.732, 5.783], [7.008, 7.414, 7.333], [8.808, 6.131, 5.809], [6.715, 4.896, 8.097], [2.352, 7.602, 7.379], [7.203, 0.286, 14.17], [8.712, 0.802, 5.157], [5.067, 8.618, 13.324], [2.51, 1.845, 7.468], [9.05, 0.798, 9.699], [7.878, 8.452, 12.899], [0.4, 4.544, 10.871], [8.729, 1.731, 23.769], [3.433, 7.072, 19.653], [8.65, 10.338, 19.612], [8.592, 5.488, 14.889], [2.509, 2.27, 15.193], [8.699, 3.482, 21.815], [9.995, 3.474, 18.672], [1.966, 6.742, 18.137], [1.045, 8.717, 23.843], [4.964, 7.13, 18.243], [4.649, 5.266, 20.12], [7.514, 6.722, 17.737], [4.854, 5.219, 22.299], [8.733, 8.724, 23.779], [8.696, 10.47, 21.823], [2.658, 8.914, 16.468], [5.974, 3.473, 22.003], [3.484, 1.724, 23.781], [8.702, 6.981, 21.814], [5.779, 4.956, 16.279], [0.729, 6.976, 22.014], [3.236, 3.499, 19.676], [2.021, 1.795, 19.917], [9.988, 5.482, 20.14], [3.485, 8.714, 23.769], [7.443, 6.972, 23.395], [6.955, 3.337, 18.23], [10.109, 5.228, 22.3], [2.857, 4.688, 15.829], [7.316, 8.66, 19.501], [7.438, 3.477, 23.395], [3.45, 6.953, 21.821], [8.564, 7.055, 19.691], [3.334, 10.454, 19.668], [10.109, 8.722, 22.312], [3.444, 10.476, 21.824], [3.445, 3.464, 21.815], [3.483, 5.21, 23.775], [10.11, 1.725, 22.307], [1.042, 1.725, 23.838], [1.04, 5.225, 23.833], [7.441, 10.474, 23.403], [6.34, 8.623, 17.637], [0.21, 2.121, 16.556], [0.722, 3.475, 22.017], [2.194, 10.471, 23.413], [6.294, 8.72, 23.827], [0.723, 10.472, 22.029], [8.332, 3.368, 19.752], [5.962, 5.253, 18.381], [6.288, 5.224, 23.824], [7.729, 8.305, 15.77], [8.73, 5.232, 23.766], [9.087, 6.784, 16.245], [6.028, 1.494, 18.409], [4.373, 3.873, 18.069], [9.916, 1.526, 20.098], [2.193, 6.967, 23.406], [1.163, 8.684, 17.655], [10.27, 10.405, 18.177], [4.853, 1.724, 22.305], [0.279, 7.845, 15.674], [6.291, 1.73, 23.828], [9.756, 8.706, 20.244], [4.456, 8.75, 20.276], [4.861, 8.718, 22.302], [3.735, 0.066, 16.225], [5.968, 10.474, 22.019], [4.629, 1.75, 19.989], [2.193, 3.471, 23.404], [5.975, 6.969, 22.004], [5.422, 9.306, 15.911], [7.354, 0.037, 17.859], [0.157, 3.945, 14.348], [3.348, 2.002, 13.41], [2.446, 8.036, 13.772], [8.353, 2.845, 14.16], [4.823, 3.195, 14.17], [4.945, 1.865, 16.632], [7.428, 5.249, 19.858], [2.088, 5.156, 19.979], [10.004, 7.108, 18.143], [4.122, 0.512, 14.276], [0.14, 5.135, 16.704], [6.557, 2.198, 13.103], [4.756, 10.225, 18.171], [0.688, 5.295, 18.634], [7.403, 1.54, 19.963], [0.648, 1.699, 18.495], [9.548, 0.955, 14.802], [1.779, 3.541, 18.008], [2.107, 8.845, 19.446], [6.637, 9.078, 14.303], [2.13, 3.394, 12.687], [1.202, 3.661, 15.892], [2.265, 0.586, 17.814], [4.48, 3.711, 16.005]]}, "structure_after_r2SCAN": {"cell_angstrom": [10.5, 10.5, 29.0], "elements": "Si Si Si O Si O Si O O O O Si Si Si Si O O Si O Si Si O O Si O Si O O Si O O Si O Si O Si Si O Si Si Si O O O O O O O O Si O O O O Si O O O O O O O O O O O O O O O O O O Hf Hf O O O O O O O O O Hf O O O O O O O O Hf O O O Hf O Hf O O Hf O Hf Hf Hf O O O Hf O O Hf Hf O O Hf O O Hf Hf O O O Hf Hf O O Hf Hf O Hf O O O O Hf Hf O O Hf O O O O Ta O O O O O O O O O Ca O Ta O Ta Ca O O Ta O Ta O Ta", "tags": "1011110001110111010111011010011010000100011100000101010010010000010101112111121121112221222121112212112211222222221122221121211112112121121212211111111111111111111111111", "positions_angstrom": [[3.733, 8.177, 12.574], [4.583, 10.281, 6.082], [4.488, 6.178, 10.486], [0.958, 10.23, 10.429], [9.35, 8.854, 12.079], [8.356, 3.708, 10.045], [7.96, 3.932, 8.468], [3.571, 0.845, 5.324], [2.392, 4.998, 7.586], [0.731, 10.362, 14.388], [5.723, 6.843, 9.64], [9.153, 4.311, 13.977], [2.43, 1.911, 5.841], [2.472, 10.375, 10.985], [4.255, 3.169, 10.29], [3.235, 0.63, 9.82], [4.439, 0.126, 7.685], [1.407, 3.358, 11.29], [9.932, 1.533, 7.34], [9.272, 4.755, 10.905], [10.223, 0.697, 10.823], [4.908, 4.612, 10.557], [4.771, 2.489, 8.863], [1.048, 8.836, 14.126], [3.153, 6.347, 9.638], [3.667, 1.329, 8.487], [4.178, 6.717, 11.98], [2.744, 3.464, 5.413], [8.448, 7.494, 6.639], [10.559, 8.22, 12.946], [2.518, 0.813, 12.281], [3.612, 7.319, 6.369], [3.202, 8.976, 11.26], [7.721, 10.218, 5.901], [0.664, 5.128, 5.72], [2.115, 6.365, 8.418], [6.062, 6.389, 8.108], [0.325, 2.134, 11.228], [2.249, 4.91, 5.961], [8.604, 1.15, 8.194], [9.87, 1.815, 5.737], [2.609, 3.285, 10.174], [9.537, 8.451, 10.51], [8.904, 6.112, 10.113], [9.361, 3.34, 5.399], [0.924, 1.578, 5.272], [7.606, 2.42, 8.009], [9.434, 7.773, 7.917], [8.337, 8.736, 5.599], [9.793, 7.287, 9.419], [4.711, 6.505, 7.248], [4.742, 2.285, 11.578], [7.852, 10.403, 7.513], [9.443, 10.501, 12.066], [9.651, 4.77, 6.143], [9.295, 4.494, 7.716], [0.742, 6.645, 9.192], [6.132, 10.405, 5.555], [3.072, 6.178, 5.313], [8.689, 4.571, 12.408], [4.128, 8.732, 5.783], [7.008, 7.414, 7.333], [8.808, 6.131, 5.809], [6.715, 4.896, 8.097], [2.352, 7.602, 7.379], [7.286, 0.462, 13.816], [8.712, 0.802, 5.157], [5.151, 8.746, 13.123], [2.51, 1.845, 7.468], [9.081, 0.854, 9.691], [7.946, 8.451, 12.768], [0.385, 4.589, 10.979], [9.103, 2.045, 23.455], [3.768, 7.393, 19.346], [9.03, 10.64, 19.29], [8.76, 5.658, 14.766], [2.914, 2.378, 15.123], [9.073, 3.796, 21.5], [10.338, 3.777, 18.401], [2.284, 7.038, 17.852], [1.419, 9.031, 23.528], [5.273, 7.421, 17.943], [4.99, 5.559, 19.803], [7.79, 7.005, 17.473], [5.228, 5.533, 21.984], [9.107, 9.037, 23.464], [9.07, 10.784, 21.508], [2.791, 9.398, 16.226], [6.348, 3.786, 21.688], [3.858, 2.038, 23.466], [9.076, 7.295, 21.499], [6.063, 5.268, 15.948], [1.103, 7.29, 21.699], [3.585, 3.794, 19.377], [2.344, 2.151, 19.736], [10.32, 5.765, 19.848], [3.859, 9.028, 23.455], [7.817, 7.286, 23.081], [7.304, 3.658, 17.922], [10.483, 5.541, 21.986], [3.146, 4.885, 15.424], [7.684, 8.993, 19.194], [7.812, 3.791, 23.081], [3.824, 7.267, 21.506], [8.882, 7.337, 19.41], [3.705, 10.78, 19.395], [10.483, 9.036, 21.997], [3.818, 10.79, 21.51], [3.819, 3.778, 21.501], [3.857, 5.524, 23.461], [10.484, 2.039, 21.993], [1.417, 2.039, 23.523], [1.414, 5.539, 23.518], [7.815, 10.788, 23.089], [6.655, 8.913, 17.366], [0.54, 2.384, 16.318], [1.096, 3.789, 21.702], [2.568, 10.784, 23.098], [6.668, 9.034, 23.512], [1.097, 10.786, 21.715], [8.665, 3.687, 19.455], [6.269, 5.535, 18.069], [6.662, 5.537, 23.51], [7.986, 8.621, 15.537], [9.104, 5.545, 23.451], [9.289, 7.051, 15.988], [6.408, 1.799, 18.095], [4.689, 4.158, 17.742], [10.282, 1.812, 19.794], [2.567, 7.281, 23.091], [1.393, 8.898, 17.424], [10.651, 10.701, 17.849], [5.227, 2.038, 21.99], [0.501, 8.082, 15.527], [6.665, 2.044, 23.514], [10.135, 8.997, 19.899], [4.824, 9.055, 19.961], [5.235, 9.032, 21.988], [4.021, 0.445, 16.038], [6.343, 10.788, 21.704], [4.997, 2.073, 19.681], [2.567, 3.785, 23.089], [6.349, 7.283, 21.69], [5.629, 9.499, 15.709], [7.77, 0.37, 17.485], [0.274, 4.108, 14.119], [3.599, 2.083, 13.251], [2.535, 8.257, 13.672], [8.442, 2.942, 14.372], [5.096, 3.372, 13.881], [5.382, 2.158, 16.322], [7.745, 5.55, 19.568], [2.425, 5.446, 19.683], [10.279, 7.299, 17.855], [4.447, 0.637, 14.065], [0.52, 5.366, 16.399], [6.897, 2.483, 12.799], [5.144, 10.549, 17.906], [1.027, 5.556, 18.336], [7.774, 1.84, 19.643], [1.036, 2.031, 18.242], [9.476, 0.992, 15.139], [2.116, 3.83, 17.723], [2.474, 9.175, 19.135], [6.721, 9.28, 14.056], [2.249, 3.432, 12.667], [1.485, 3.891, 15.553], [2.729, 1.076, 17.641], [4.807, 3.975, 15.686]]}, "run_times": ["melt and quench of 2 cells with the learned potential PET-MAD, 64 runs (169 atoms): 2,121 to 4,996 s each on 4 vCPUs (AMD EPYC, Intel Xeon).", "r²SCAN relaxation, 128 runs (169 atoms): 104 to 1,045 s each on 16 vCPUs (AMD EPYC, Intel Xeon).", "HSE06 single point, 4 runs (169 atoms): 406 to 755 s each on 16 vCPUs (AMD EPYC)."]}